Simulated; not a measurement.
{"formula": "Mo2Fe3Co", "space_group": "P6_3/mmc", "property": "relaxed structure and formation energy", "method": {"name": "r²SCAN", "program": "dft", "known_error": "On magnetic metals in our tests, it missed measured formation enthalpies by 0.08 eV per atom and volumes by 2% on average. Its competing phases and elements may have used any of our builds. Put on one zero, their energies agreed within 0.13 meV per atom in nine of ten, but about one magnetic run in fifty ended in another state."}, "notes": ["A learned potential took the relaxation's first steps, and DFT finished it. No distortion of lower symmetry was looked for, except any that an order of spins or orbitals brings, so the crystal may be unstable against one.", "The hull is built from a list of measured and predicted phases of these elements, in the same method. Most of those were relaxed by a learned potential and then loosely by DFT, which in a few left the potential's cell as it was.", "In our tests the cohesive energies of 22 transition metals missed by 0.4 eV per atom on average, and a compound carries its elements' errors in proportion.", "The states at the Fermi level are averaged over about 0.1 eV.", "The formation energy is relative to bcc Mo, ferromagnetic bcc Fe and ferromagnetic fcc Co (lower in r²SCAN than its usual form).", "Our list of phases has no other structure of this formula, so none was compared.", "r²SCAN puts the magnetic metals Cr, Fe and Co too low in energy beside many of their compounds, so one that has been made can seem unstable, most of all where that element is among its competing phases. In our tests, the formation energies of CoSb, Co₂P, Zr₂Co, HfCo₂, FeGe, FeSi and Cr₃Si lay about 0.1 to 0.2 eV per atom above measured ones, but those of Pt's alloys with Cr or Fe (CrPt₃, FePt, FePt₃ and Fe₃Pt) lay about as far below.", "r²SCAN can give a metal moments that are too large, or that the real one lacks, and can choose the wrong order."], "structure": {"cell": {"a": 4.795, "c": 7.734}, "sites": [["Mo", "4f", "1/3", "2/3", 0.0592], ["Fe", "6h", 0.8308, 0.6616, 0.25], ["Co", "2a", 0, 0, 0]], "relaxed_in": "r²SCAN", "before_relaxation": {"source": "a calculated one from the Alexandria database", "space_group": "P6_3/mmc", "cell": {"a": 4.663, "c": 7.79}, "sites": [["Mo", "4f", "1/3", "2/3", 0.0662], ["Fe", "6h", 0.8304, 0.6608, 0.25], ["Co", "2a", 0, 0, 0]]}}, "values": {"formation_energy_eV_per_atom": 0.111, "energy_above_hull_meV_per_atom": 198, "cohesive_energy_eV_per_atom": 4.89, "band_gap_eV": 0.0, "states_at_fermi_level_per_eV_per_atom": 0.91, "unenhanced_sommerfeld_coefficient_mJ_per_K2_per_mol_of_atoms": 2.14, "density_g_per_cm3": 9.02, "volume_Å3_per_atom": 12.83, "magnetic_order": "ferromagnetic", "kind_of_order_is_decided_in_this_method": true, "net_moment_μB_per_formula_unit": 9.77, "dimensions_of_bonding": 3, "is_polar": false, "nearest_neighbours_Å": {"Fe–Fe": 2.36, "Fe–Co": 2.39, "Mo–Fe": 2.75}, "neighbours": {"Mo": "9 Fe (3 at 2.75 and 6 at 2.82 Å), 3 Co at 2.81 Å and 4 Mo (3 at 2.92 and 1 at 2.95 Å)", "Fe": "4 Fe (2 at 2.36 and 2 at 2.43 Å), 2 Co at 2.39 Å and 6 Mo (2 at 2.75 and 4 at 2.82 Å) [icosahedron]", "Co": "6 Fe at 2.39 Å and 6 Mo at 2.81 Å [icosahedron]"}, "shortest_distances_of_other_pairs_Å": {"Co–Co": 3.87}, "lowest_mixture_of_other_formulas": [{"formula": "Fe5Co2", "space_group": "R-3m", "share_of_atoms": 0.389, "formation_energy_eV_per_atom": -0.146, "structure_is_from": "Alexandria"}, {"formula": "Mo", "share_of_atoms": 0.333}, {"formula": "Fe4Co", "space_group": "I4/mmm", "share_of_atoms": 0.278, "formation_energy_eV_per_atom": -0.109, "structure_is_from": "Alexandria"}], "energy_above_that_mixture_meV_per_atom": 198}, "run_times": {"relaxation_and_ground_state": ["The learned potential PET-OMat, first guess at the structure, which DFT may not use (12 atoms): 13 s on 4 vCPUs (AMD EPYC).", "r²SCAN single point, 6 runs: from 9 s (12 atoms, 320 k-points, light settings) to 55 s (24 atoms, 45 k-points, spin-polarised) on 4 vCPUs (Intel Xeon), summing to 2.4 min.", "r²SCAN single point, 10 runs (spin-polarised): from 9 s to 86 s (both of those: 24 atoms, 160 k-points, light settings) on 16 vCPUs, summing to 5.5 min.", "r²SCAN relaxation, 4 runs (spin-polarised): from 15 s (12 atoms, 320 k-points, 7 steps) to 47 s (24 atoms, 144 k-points, 6 steps) on 16 vCPUs, summing to 2.2 min.", "r²SCAN single point with band energies (12 atoms, 756 k-points, bands at 138 k-points, spin-polarised): 51 s on 16 vCPUs (Intel Xeon).", "Together these used 2.5 vCPU-hours."]}}